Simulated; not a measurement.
{"formula": "Ga3AlN4", "space_group": "Cm", "property": "refractive index and optical absorption", "method": {"name": "r²SCAN by independent particles, moved to HSE06's gap, without excitons, local fields, phonons or spin–orbit coupling", "program": "dft", "known_error": "In our tests on 54 crystals with direct gaps over 1.2 eV, it missed the refractive index measured below the gap by 3% on average, while Abbe numbers were about a quarter too high, and absorption near the edge was often only half the measured."}, "notes": ["The onsets share the error of HSE06's gap. In our tests on 150 semiconductors to which it gave 1 to 4 eV, HSE06 missed the measured gap by 0.3 eV on average, and was up to about 1 eV too narrow in ionic ones.", "The remaining notes are on the crystal's structure and ground state.", "The gap in r²SCAN is typically 20 to 30% too narrow, by our tests."], "values": {"refractive_index_at_long_wavelengths": 2.16, "electronic_permittivity": 4.67, "refractive_index_at_589_nm": 2.22, "refractive_index_at_589_nm_by_polarisation": {"along b": 2.2, "along c": 2.21, "perpendicular to the bc plane": 2.24}, "birefringence_at_long_wavelengths": 0.029, "birefringence_at_589_nm": 0.033, "abbe_number": 29, "onset_of_direct_absorption_at_1_per_μm_eV": 3.76, "onset_above_band_gap_eV": 0.03, "onset_of_direct_absorption_at_10_per_μm_eV": 4.67, "direct_absorption_at_589_nm_per_μm": 0, "efficiency_of_an_ideal_solar_cell_0.5_μm_thick_by_direct_absorption_percent": 0.4}, "structure": {"cell": {"a": 11.647, "b": 3.164, "c": 5.477, "beta": 118.05}, "sites": [["Ga", "2a", 0, 0, 0], ["Ga", "2a", 0.2487, 0, 0.5817], ["Ga", "2a", 0.498, 0, 0.4964], ["Al", "2a", 0.7482, 0, 0.0808], ["N", "2a", 0.1908, 0, 0.1837], ["N", "2a", 0.4379, 0, 0.7712], ["N", "2a", 0.6879, 0, 0.6937], ["N", "2a", 0.9332, 0, 0.2651]], "relaxed_in": "r²SCAN", "starting_structure": "an ordered model of a disordered alloy, made by putting other elements into a structure from the Materials Project or the Crystallography Open Database and relaxing it with the learned potential PET-OMat"}, "ground_state": {"method": "r²SCAN", "program": "dft", "energy_above_hull_meV_per_atom": 4, "magnetic_order": "none"}, "notes_on_the_results": {"notes": ["Every transition is moved up by 0.83 eV, which makes the least direct gap 3.73 eV, as in HSE06. That is also its band gap.", "The transition across r²SCAN's least direct gap, at Γ, is allowed: its Kane energy 2|p|²/m is 11.66 eV, as a mean over polarisations. That is summed over the 3 transitions within about 0.03 eV of the lowest.", "The polarisations' onsets lie close together: their spread, from where one reaches 1 per μm to where all do, is 0.04 eV.", "Up to 11 eV, the mean ε₂, smoothed, has a peak of 7.4 at 9.1 eV."]}, "run_times": {"this_property": ["HSE06 single point with band energies (8 atoms, 135 k-points, bands at 1 k-point): 18 s on 16 vCPUs (AMD EPYC).", "r²SCAN single point with independent-particle optics, 2 runs (8 atoms, 200 k-points): 9 s (1 k-point for the optics, 13 empty bands) and 3.2 min (22 empty bands) on 4 vCPUs (AMD EPYC).", "Together these used 18 vCPU-minutes."]}}